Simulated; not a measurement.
{"formula": "MgAs2O6", "space_group": "P-31m", "property": "Seebeck coefficient against doping and temperature", "of": {"carriers": "holes"}, "method": {"name": "Boltzmann equation at a constant relaxation time, on HSE06's bands with spin–orbit coupling, as our own script fitted them to its levels and r²SCAN's", "program": "The DFT code and BoltzTraP2 26.3.1", "known_error": "In our only tests with gaps over 1 eV in r²SCAN, on three oxides and TiCoSb, whose gaps reach 2.2 eV, it fell short of all 14 measured coefficients, typically by a third."}, "notes": ["BoltzTraP2 interpolated the bands from 208 k-points that symmetry leaves distinct, and misses further points near the edges by about 3 meV.", "Each mass is that of one parabolic band with as many holes and the same conductivity or Seebeck coefficient.", "The values without an axis are for grains of all orientations side by side.", "While one sign of carrier conducts, the coefficient depends on how the relaxation time changes with energy, and not on its length. The second set of values has scattering in proportion to the density of states, which in doped crystals missed measurements by more, nearly always falling short, and sometimes had the wrong sign.", "Doping only moves the Fermi level in the static crystal's bands, which is crude at 10²¹ per cm³. Phonon drag and polarons are left out, and whether the crystal can be so doped or so heated isn't calculated.", "The remaining notes are on the crystal's structure and ground state.", "The gap in r²SCAN is typically 20 to 30% too narrow, by our tests."], "caution": "Some of these results are doubtful; see the notes after them.", "structure": {"cell": {"a": 4.772, "c": 4.546}, "sites": [["Mg", "1a", 0, 0, 0], ["As", "2d", "1/3", "2/3", 0.5], ["O", "6k", 0.3631, 0, 0.2774]], "relaxed_in": "r²SCAN", "starting_structure": "a calculated one, made by putting other elements into a structure from the Materials Project or the Crystallography Open Database and relaxing it with the learned potential PET-OMat"}, "values": {"net_doping_per_cm3": [1e+18, 1e+19, 1e+20, 1e+21], "seebeck_coefficient_microvolt_per_K": {"300 K": [778, 580, 382, 184], "600 K": [851, 653, 455, 259], "900 K": [897, 699, 500, 304]}, "seebeck_coefficient_with_scattering_by_density_of_states_microvolt_per_K": {"300 K": [758, 560, 362, 162], "600 K": [822, 623, 425, 228], "900 K": [875, 677, 479, 283]}, "seebeck_coefficient_by_axis_microvolt_per_K": {"a": {"300 K": [788, 590, 392, 198], "600 K": [866, 668, 470, 273], "900 K": [911, 713, 515, 318]}, "c": {"300 K": [776, 577, 379, 180], "600 K": [847, 648, 450, 254], "900 K": [892, 694, 496, 299]}}, "conductivity_over_relaxation_time_1e18_per_ohm_m_s": {"300 K": [0.0086, 0.086, 0.86, 8.2], "600 K": [0.0063, 0.063, 0.63, 6.0], "900 K": [0.0051, 0.051, 0.51, 4.9]}, "conductivity_over_relaxation_time_by_axis_1e18_per_ohm_m_s": {"a": {"300 K": [0.0028, 0.028, 0.28, 2.7], "600 K": [0.0023, 0.023, 0.23, 2.2], "900 K": [0.002, 0.02, 0.2, 1.9]}, "c": {"300 K": [0.02, 0.2, 2.0, 19], "600 K": [0.014, 0.14, 1.4, 14], "900 K": [0.011, 0.11, 1.1, 11]}}, "fermi_level_below_the_valence_band_top_eV": {"300 K": [-0.18, -0.12, -0.06, 0.0], "600 K": [-0.41, -0.3, -0.18, -0.05], "900 K": [-0.67, -0.49, -0.31, -0.12]}, "conductivity_mass_in_electron_masses": {"300 K": [3.3, 3.3, 3.3, 3.4], "600 K": [4.5, 4.5, 4.5, 4.7], "900 K": [5.5, 5.5, 5.5, 5.7]}, "seebeck_mass_in_electron_masses": {"300 K": [9.1, 9.1, 9.0, 8.4], "600 K": [8.0, 8.0, 8.0, 7.9], "900 K": [7.6, 7.6, 7.6, 7.5]}, "highest_power_factor_over_relaxation_time_1e10_W_per_m_K2_s": {"300 K": 28, "600 K": 40, "900 K": 46}, "doping_at_that_power_factor_per_cm3": {"300 K": 1e+21, "600 K": 1e+21, "900 K": 1e+21}, "seebeck_coefficient_at_that_power_factor_microvolt_per_K": {"300 K": 184, "600 K": 259, "900 K": 304}, "gap_of_these_bands_eV": 5.28}, "ground_state": {"method": "r²SCAN", "program": "dft", "energy_above_hull_meV_per_atom": 0, "magnetic_order": "none"}, "notes_on_the_results": {"notes": ["The bands are r²SCAN's, corrected by a fit to HSE06's own levels at 51 k-points. Near the edges the fit misses a point that is left out of it by about 6 meV, on average.", "The bands have a gap of 5.28 eV, against a gap of 4.05 eV in r²SCAN with spin–orbit coupling.", "Within 0.3 eV of their top, the valence bands have maxima at a point near k = (0.26, 0.01, 0) (one valley), at a point near k = (0.33, 0.33, 0.29) (2 valleys, 0.08 eV lower), at a point near k = (0.28, −0.14, 0.33) (6 valleys, 0.10 eV lower) and at A (one valley, 0.20 eV lower). Here k is in the reciprocal axes of the conventional cell. Valleys with a barrier of under 15 meV between them count as one.", "The highest power factor is sought among the dopings of 10¹⁷ to 10²¹ per cm³ that give the coefficient the carriers' own sign, and leave the Fermi level within 0.5 eV of the gap. At 300, 600 and 900 K it is still rising at one of those limits.", "The remaining notes are on the crystal's structure and ground state.", "Learned potentials relaxed some other structures of this formula and put them higher, and DFT didn't calculate them, so one may still be lower."]}, "run_times": {"this_property": ["r²SCAN+SOC single point with band energies, 2 runs (9 atoms, 5×5×5 k-mesh): 9 s (bands at 65 k-points) and 15 s (bands at 182 k-points) on 16 vCPUs (AMD EPYC).", "r²SCAN+SOC single point with band energies, 3 runs (9 atoms, 5×5×5 k-mesh): from 10 s (bands at 15 k-points) to 12 s (bands at 13 k-points) on 4 vCPUs, summing to 33 s.", "Gaussian-process model of a hybrid's correction to the bands, 3 runs: 1 to 2 s each on 4 vCPUs (AMD EPYC), summing to 5 s.", "HSE06+SOC single point with band energies, 2 runs (9 atoms, 4×4×4 k-mesh, light settings): 29 s (bands at 17 k-points) and 61 s (bands at 21 k-points) on 16 vCPUs (AMD EPYC).", "BoltzTraP2, band interpolation and Boltzmann transport (9 atoms, 6 bands, 208 irreducible k-points): 8 s on 4 vCPUs (AMD EPYC).", "BoltzTraP2, band interpolation and search for valleys (9 atoms, 6 bands, 208 irreducible k-points): 4 s on 4 vCPUs (AMD EPYC).", "Together these used 34 vCPU-minutes."]}}